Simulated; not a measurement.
{"formula": "Y2Co(SO4)2(TeO3)2", "space_group": "P-1", "property": "Bader charges", "method": {"name": "r²SCAN+U (U = 2.3 eV on Co), with Bader's analysis of the density", "program": "our DFT code", "known_error": "In our tests on over 100 crystals, our DFT code's and VASP's mean charges of an element differed by 0.01 e in the median, and by about 0.3 e at most, in perchlorates, where our DFT code's match a calculation with all the electrons."}, "notes": ["Sites are numbered by element in the order of the structure's list, and are given only where an element's atoms differ by 0.05 e or more.", "A Bader charge is not an oxidation state: in a salt it's usually smaller, and in an alloy it also counts how the atoms share the space.", "Our own script averages the atoms' charges, and gives any maximum of the density on a bond between two like atoms of a non-metal or metalloid to those atoms.", "The values leave out spin–orbit coupling.", "The remaining notes are on the crystal's structure and ground state.", "In our tests on oxides, the gap in r²SCAN with a U missed measured ones by 0.5 eV on average, and was about as often too wide as too narrow.", "r²SCAN+U can choose the wrong magnetic order, or give one to a crystal that really has none."], "caution": "The crystal's structure or ground state is in some doubt; see the notes after the results.", "structure": {"cell": {"a": 5.264, "b": 7.812, "c": 8.092, "alpha": 64.54, "beta": 72.8, "gamma": 85.85}, "sites": [["Y", "2i", 0.0814, 0.2517, 0.5181], ["Co", "1a", 0, 0, 0], ["Te", "2i", 0.5156, 0.2731, 0.8386], ["S", "2i", 0.233, 0.7548, 0.7488], ["O", "2i", 0.0928, 0.5944, 0.7552], ["O", "2i", 0.1298, 0.7748, 0.9291], ["O", "2i", 0.1795, 0.9254, 0.586], ["O", "2i", 0.2497, 0.5612, 0.3963], ["O", "2i", 0.2525, 0.9226, 0.169], ["O", "2i", 0.2762, 0.1942, 0.749], ["O", "2i", 0.479, 0.2712, 0.2864]], "relaxed_in": "r²SCAN+U (U = 2.3 eV on Co)", "starting_structure": "a calculated one from the Materials Cloud three-dimensional crystals database, as copied in the data set Massive Atomic Diversity"}, "values": {"mean_charges_e": {"Y": 2.35, "Co": 1.45, "Te": 2.41, "S": 4.1, "O": -1.37}, "charges_of_unlike_sites_e": {"O1": -1.42, "O2": -1.42, "O3": -1.44, "O4": -1.29, "O5": -1.27, "O6": -1.28, "O7": -1.45}, "mean_basin_volumes_Å3": {"Y": 12.3, "Co": 8.8, "Te": 19.2, "S": 3.5, "O": 14.8}}, "ground_state": {"method": "r²SCAN+U", "program": "our DFT code", "energy_above_hull_meV_per_atom": 0, "magnetic_order": "ferromagnetic", "kind_of_order_is_decided_in_this_method": false}, "notes_on_the_results": {"notes": ["The remaining notes are on the crystal's structure and ground state.", "The magnetic order is undecided, since the lowest states are too close to rank with confidence.", "The gap depends on the order: in r²SCAN+U and on the same k-points, another state, with opposed spins and no net moment, has a gap that is 0.05 eV wider."]}, "run_times": {"this_property": ["Our DFT code, r²SCAN+U single point with Bader charges (21 atoms, 160 k-points, spin-polarised): 2.1 min on 16 vCPUs (AMD EPYC)."]}}